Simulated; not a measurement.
{"formula": "YAuS2", "space_group": "R-3m", "property": "point defect", "of": {"defect": "interstitial H"}, "method": {"name": "DD-RSH-CAM supercell at one k-point, with the atoms held where r²SCAN+rVV10 left them after a search in PBEsol, and corrected for its size", "program": "VASP 6.6.1, with our DFT code for the band gap and the permittivities, and pydefect 0.10.1 for the correction", "known_error": "Hydrogen's levels were 0.13 eV from measured ones on average in eight semiconductors."}, "notes": ["Charges from +1 to −1 were calculated, in a supercell of 48 atoms whose images lie 11.2 Å apart. There, at one mean-value k-point, away from Γ, VASP relaxed eleven defect structures with PBEsol, and then, with r²SCAN+rVV10, the best at each charge that the defect held. A relaxation stops, often at its first step in the second functional, once it is predicted to gain under 4 meV more in the first or 8 meV in the second, and that gain is counted. One that runs out of steps may have up to 50 meV left. The size correction (after Kumagai and Oba) uses a static permittivity of 9.0 to 10.0 by axis.", "Only its likeliest places were calculated, so a lower one may have been missed. Only the nearest neighbours are listed, so longer bonds may be left out.", "The remaining notes are on the crystal's structure and ground state.", "The gap in r²SCAN+rVV10 is typically 20 to 30% too narrow, by our tests.", "With spin–orbit coupling a gap in r²SCAN+rVV10 is usually too narrow, so it needn't be nearer the real one than the gap without."], "caution": "Some of these results are doubtful; see the notes after them.", "values": {"host_band_gap_eV": 3.38, "stable_charges": null, "transition_levels": [{"charges": "+1/-1", "above_valence_band_eV": null, "below_conduction_band_eV": null}]}, "structure": {"cell": {"a": 4.06, "c": 22.081}, "sites": [["Y", "3a", 0, 0, 0], ["Au", "3b", 0, 0, 0.5], ["S", "6c", 0, 0, 0.3968]], "relaxed_in": "r²SCAN+rVV10", "starting_structure": "a calculated one from the Alexandria database"}, "ground_state": {"method": "r²SCAN+rVV10", "program": "our DFT code", "energy_above_hull_meV_per_atom": 78, "magnetic_order": "none"}, "notes_on_the_results": {"notes": ["VASP then ran DD-RSH-CAM on two of the defect's structures and on the perfect cell, with the atoms held. Those are the states that were stable in r²SCAN or might become so, and the hybrid hasn't tested any other charge. The valence-band top is the perfect cell's highest level, moved by r²SCAN's step from its k-point to the true top, and the gap of 3.4 eV is DD-RSH-CAM's by our DFT code. These values leave out spin–orbit coupling, which narrows the ground state's gap by 0.18 eV. DD-RSH-CAM's share of exact exchange falls from 100% at short range to 18% at long range, which is the inverse of the crystal's electronic permittivity, and is half way between at 0.4 Å. Where a band edge is made of d levels whose shell isn't full, DD-RSH-CAM's gap can be far too wide: by 1 to 3 eV in the monoxides from MnO to NiO (Liu et al., 2020, J. Phys.: Condens. Matter 32, 015502). In our tests it is 0.7 eV too wide in TiO₂, whose shell is empty, and in LiCoO₂, whose cobalt has no moment, it is 6.5 eV where HSE06 gives 4.2.", "As the Fermi level rises through the gap, the defect's charge seems to go from +1 to −1. (+1/−1) isn't settled: at a charge of 0, the search for a trapped hole found only one that has at most a quarter of its orbital on any one atom, and whose depth this method can't give. Such a carrier can still be a small polaron that one atom shares with its neighbours. By r²SCAN or r²SCAN+rVV10, with the self-interaction taken out, most that we examined had over two thirds of their orbital on seven atoms. Whatever that state's energy, the charges +1 and −1 cross 1.62 eV above the valence-band top and 1.76 eV below the conduction-band bottom, so the acceptor level is at least that deep. The charge of +1 may not be stable at all, since the state at a charge of 0 may lie lower.", "Counting from the valence-band top, the study from r²SCAN+rVV10's energies, in HSE06's gap of 2.8 eV, has (+1/−1) unsettled at 1.24 eV.", "At a charge of +1, it has 2 Au at 1.73 Å. At a charge of −1, it has 1 Au at 1.61 Å, and one Au atom has moved 1.3 Å towards it.", "The remaining notes are on the crystal's structure and ground state.", "Another structure of this formula, one built by analogy with a form of YCuS₂, in space group Pnma, lies 37 meV per atom below the crystal."]}, "run_times": {"this_property": ["Our DFT code, r²SCAN DFPT permittivity and Born charges with their ground state (4 atoms, 196 k-points, further k-points of its own for the field's response): 19 s on 4 vCPUs (Intel Xeon).", "Our DFT code, RPA@r²SCAN dielectric matrix at one q-point with its ground state (4 atoms, 4 k-points, 943 empty bands, 150 eV screening cutoff): 9 s on 16 vCPUs (Intel Xeon).", "Our DFT code, DD-RSH-CAM single point (4 atoms, 100 k-points): 28 s on 16 vCPUs (Intel Xeon).", "Our DFT code, DD-RSH-CAM's screened stand-in single point with band energies (4 atoms, 100 k-points, bands at 4 k-points): 66 s on 16 vCPUs (Intel Xeon).", "Our DFT code, r²SCAN single point, 2 runs (4 atoms): 4 s (100 k-points) and 7 s (400 k-points) on 4 vCPUs (AMD EPYC).", "Our DFT code, r²SCAN single point with band energies, 4 runs (4 atoms): from 5 s (100 k-points, bands at 18 k-points) to 7 s (196 k-points, bands at 4 k-points) on 4 vCPUs, summing to 24 s.", "Our DFT code, HSE06 single point with band energies (4 atoms, 100 k-points, bands at 4 k-points): 24 s on 16 vCPUs (Intel Xeon).", "Our DFT code, r²SCAN DFPT Γ-point phonons, permittivity and Born charges with their ground state (4 atoms, 196 k-points, further k-points of its own for the field's response): 47 s on 4 vCPUs (Intel Xeon).", "pydefect, finite-size charge corrections, 18 runs: 1 to 3 s each on 4 vCPUs, summing to 38 s.", "Its runs, timed or not, include those on the perfect crystal, and the semilocal search for the defect's structures."]}}